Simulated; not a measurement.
{"subject": "Diffusion of one Cr adatom at a close-packed step of V(110)", "series": ["Adatoms at a close-packed step of V(110), in which the adatom changes", "Cr adatoms at a close-packed step of metals' bcc (110) faces, in which the substrate's metal changes"], "substrate": "The cell has V₈₀ and one adatom, in 10.25 × 11.07 Å at 90°, and is 24.1 Å high. It was cut from the bcc crystal (a = 2.959 Å in PBEsol), with close-packed rows along x, and its lowest 40 atoms are held. The slab is the vicinal (5 4 1) face, whose straight steps have no kinks and lie only four or five rows apart. In PBEsol the slab's moments of over 0.3 μB are all parallel. The clean slab was relaxed in each semilocal method, also from one random shake, which found nothing lower by over 0.02 eV. No other reconstruction was tried, whatever the real face does.", "method": {"PBEsol": "Plane-wave PAW in the DFT code, with a cutoff of 420 eV (the middle of a smooth one), 3 × 3 k-points centred on Γ, Gaussian smearing of 0.15 eV extrapolated to zero, and a dipole correction. Spin is collinear, with a free moment. Each site and saddle is converged to 0.03 eV/Å on DFT's own forces, and each saddle's DFT curvature along its path is negative or nearly zero, unless a doubt says otherwise. Forces had an SCF tolerance of 1e-6 eV an atom, which is looser than the default. Each energy had the default, and the program's search for lower electronic states. In a magnetic slab that search keeps the order of the slab's moments.", "r²SCAN+rVV10": "Converged in the same way at its own lattice constant (+0.6%), with a cutoff of 510 eV. PBEsol's points didn't give its barriers, so it had a search of its own, from those paths.", "RPBE": "Converged in the same way at its own lattice constant (+2.1%), with a cutoff of 420 eV. Its points began at PBEsol's, and it had no search of its own for other sites or paths.", "search": "The learned potential PET-OMat-S v1.0.0, corrected to this case's 146 PBEsol points, proposed the structures. From 21 unlike places it found 6 sites and traced 13 paths between sites, and 4 exchanges with one surface atom, of which DFT followed the lowest if it came within about 0.6 eV of the hops. Every energy here is DFT's, but which sites a saddle joins, and the stability of each point in other directions, rest on that corrected potential.", "left_out": "The energies have no zero-point or thermal part, and no spin–orbit coupling. The cell is neutral, and the surface has no defects but those named."}, "known_errors": ["Against 5 measured barriers along steps, r²SCAN+rVV10's median error is 35% (0.27 eV), and against 10 measured Ehrlich–Schwoebel barriers it is 0.15 eV (120% of their mean size), with 0.68 eV the worst. PBEsol's are 39% and 136%, and RPBE's 30% and 98%. Always guessing the median measured value would err by 18% and 0.05 eV (44%), so both miss our marks. It was noticed afterwards that one measured descent probably counts from a trap at the step's brink. Counted so, r²SCAN+rVV10's median error falls to 0.10 eV (85%), which still misses. Real steps have kinks, at which descent can be easier. On flat faces, mostly of metals, r²SCAN+rVV10's barriers have a median error of 26% against 87 measurements, which misses our mark of 20%.", "Against 26 measured adsorption energies of metal atoms, nearly all on metals, r²SCAN+rVV10's median error is 26% (0.53 eV; always guessing the measured median gives 15%), and it binds too strongly in 21. That misses our mark of 10%.", "A harder search from other starts, begun on another potential, was made for 7 random cases of this sort (1 slower one had not ended, and may do worse). It changed none of 27 barriers by over 0.03 eV, and 1 more had a value in only one of the searches. Rearranged structures are only met by chance, and it met one over 0.1 eV below the usual search's lowest in none of those cases.", "In 4 random cases at steps, one more layer with a finer k-mesh and more vacuum changed barriers by a mean of 0.02 eV (4% of their mean size) and at most 0.05 eV, and adsorption energies by a mean of 0.01 eV (1% or less of their mean size) and at most 0.01 eV. It changed one case's Ehrlich–Schwoebel barriers by more, from +0.09 to -0.06 eV by a hop, and from -0.07 to -0.16 by exchange. Wider terraces weren't tried. "], "meanings": "An adsorption energy is from the clean slab and the free atom, and is negative where the atom binds. The terrace's hop runs along the step, between the first and second rows behind the edge's own. A barrier for descending counts from the lowest site at the brink, or from the terrace's if the brink has none. An Ehrlich–Schwoebel barrier is the descent's saddle less that of the terrace's hop. In an exchange the adatom takes the place of an atom of the edge, and pushes it out to the step's foot. Exchange on the terrace and along the foot isn't covered, though on some (100) faces it is the terrace's easier move.", "doubts": ["Some of these results are doubtful; see the notes after them."], "energies_eV": {"barrier for hopping on the terrace": {"PBEsol": 0.159, "r²SCAN+rVV10": 0.147, "RPBE": 0.147}, "barrier for hopping along the step's foot": {"PBEsol": 0.204, "r²SCAN+rVV10": 0.195, "RPBE": 0.198}, "barrier for descending by exchange": {"PBEsol": 0.168, "RPBE": 0.121}, "Ehrlich–Schwoebel barrier, by exchange": {"PBEsol": -0.048, "RPBE": 0.451}, "energy at the step's foot, from the terrace": {"RPBE": -0.444}, "adsorption energy at the step's foot": {"PBEsol": -4.202, "r²SCAN+rVV10": -3.523, "RPBE": -3.239}, "adsorption energy in the rearranged structure": {"PBEsol": -4.451}}, "not_found": ["PBEsol has no barrier for descending by a hop, as it didn't converge on a saddle at the top of the path.", "r²SCAN+rVV10 has no barrier for descending by a hop, as it didn't converge on the starting site."], "agreement_between_methods": ["The barrier for hopping along the step's foot spans 0.009 eV among these 3 methods, or 5% of their mean size.", "They disagree on the sign of the Ehrlich–Schwoebel barrier, by exchange.", "The adsorption energy at the step's foot spans 0.963 eV among these 3 methods, or 26% of their mean size."], "rates_per_second": {"about": "At 25, 100, 250 and 400 °C, for crossing one copy of that saddle from the site that its barrier counts from, by transition-state theory with no tunnelling or recrossing. Every method takes PBEsol's prefactors, which treat the adatom alone, on a held slab, as a quantum harmonic oscillator. The prefactors haven't been checked against measurements, and an error of 0.1 eV in a barrier changes a rate 49-fold at 25 °C and 5.6-fold at 400 °C.", "hopping on the terrace": {"prefactor": "2.8e12, 2.8e12, 2.7e12, 2.7e12 (from vibrations of 2.3, 2.7 and 4.2 THz at the site, and 2.5 and 3.8 THz across the saddle)", "note": "The barrier is under 3 kT from 400 °C in PBEsol, r²SCAN+rVV10 and RPBE. The motion is then no longer by separate hops, and the rate is only a scale.", "PBEsol": "5.7e9, 2.0e10, 8.1e10, 1.8e11", "r²SCAN+rVV10": "9.1e9, 2.9e10, 1.1e11, 2.2e11", "RPBE": "9.1e9, 2.9e10, 1.1e11, 2.2e11", "fastest_over_slowest": "1.6, 1.5, 1.3, 1.2"}, "hopping along the step's foot": {"prefactor": "3.1e12, 3.1e12, 3.1e12, 3.1e12 (from vibrations of 2.8, 3.6 and 7.5 THz at the site, and 3.3 and 7.3 THz across the saddle)", "PBEsol": "1.1e9, 5.4e9, 3.3e10, 9.1e10", "r²SCAN+rVV10": "1.6e9, 7.2e9, 4.1e10, 1.1e11", "RPBE": "1.4e9, 6.5e9, 3.8e10, 1.0e11", "fastest_over_slowest": "1.4, 1.3, 1.2, 1.2"}, "descending by exchange": {"prefactor": "2.8e12, 2.8e12, 2.7e12, 2.7e12 (assumed to be that for hopping on the terrace, so these rates may be tenfold off or more)", "note": "The barrier is under 3 kT from 250 °C in RPBE, and from 400 °C in PBEsol. The motion is then no longer by separate hops, and the rate is only a scale.", "PBEsol": "4.0e9, 1.5e10, 6.6e10, 1.5e11", "RPBE": "2.5e10, 6.4e10, 1.9e11, 3.4e11", "fastest_over_slowest": "6.2, 4.3, 2.8, 2.2"}}, "sites_and_saddles_in_PBEsol": {"terrace site": {"nearest_neighbours_A": "1 V at 2.29, 1 V at 2.33, 1 V at 2.64", "distance_beyond_the_edge's_row_A": -3.63, "height_over_the_edge's_row_A": 1.86, "most_displaced_atom_of_the_slab": "V, by 0.14 Å", "adatom's_Bader_charge_e": -0.19, "adatom's_Hirshfeld_moment_muB_along_the_top_layer's": 2.8, "change_in_the_work_function_eV": -0.33, "atoms_around_the_adatom_A": "Cr 0.00 0.00 0.00; V 0.91 0.79 -1.95; V -0.80 -1.58 -1.50; V -1.66 0.83 -1.88; V 1.73 -1.59 -1.44; V 0.05 -0.74 -3.69; V 0.06 3.17 -2.25; V -3.39 -1.54 -1.44; V 3.49 0.76 -1.87; V 0.14 -3.97 -1.15"}, "saddle on the terrace": {"energy_over_the_terrace_site_eV": 0.159, "nearest_neighbours_A": "1 V at 2.28, 1 V at 2.35", "distance_beyond_the_edge's_row_A": -3.6, "height_over_the_edge's_row_A": 1.93, "most_displaced_atom_of_the_slab": "V, by 0.25 Å", "adatom's_Bader_charge_e": -0.13, "adatom's_Hirshfeld_moment_muB_along_the_top_layer's": -3.16, "change_in_the_work_function_eV": -0.34, "adatom's_rough_share_of_the_motion_along_the_path": 0.96, "atoms_around_the_adatom_A": "Cr 0.00 0.00 0.00; V -0.37 0.89 -2.07; V 0.56 -1.64 -1.58; V -1.98 -1.46 -1.49; V 2.16 0.75 -1.89; V -2.89 0.85 -1.96; V 3.07 -1.58 -1.51; V -1.20 -0.71 -3.74; V 1.38 -0.71 -3.73; V -1.15 -3.72 -1.20; V 1.41 3.16 -2.32; V -1.19 3.27 -2.33"}, "site at the brink": {"energy_over_the_terrace_site_eV": -0.056, "nearest_neighbours_A": "1 V at 2.04, 1 V at 2.28, 1 V at 2.30, 1 V at 2.36", "distance_beyond_the_edge's_row_A": -0.88, "height_over_the_edge's_row_A": 1.17, "most_displaced_atom_of_the_slab": "V, by 0.55 Å", "adatom's_Bader_charge_e": -0.42, "adatom's_Hirshfeld_moment_muB_along_the_top_layer's": -0.01, "change_in_the_work_function_eV": -0.16, "atoms_around_the_adatom_A": "Cr 0.00 0.00 0.00; V -0.83 -1.62 -0.91; V 1.10 1.46 -1.36; V 1.82 -1.08 -0.92; V -1.60 1.15 -1.31; V 0.12 -0.31 -2.90; V -3.43 -0.96 -0.94; V 1.00 -2.73 -2.57; V -2.49 -0.32 -3.02; V 3.58 1.22 -1.26; V 2.70 -0.29 -3.02; V -0.74 2.11 -3.44; V 0.06 3.74 -1.74; V -1.61 -2.75 -2.70"}, "saddle of the descent by exchange": {"energy_over_the_terrace_site_eV": 0.111, "nearest_neighbours_A": "1 V at 1.94", "distance_beyond_the_edge's_row_A": -0.72, "height_over_the_edge's_row_A": 1.01, "most_displaced_atom_of_the_slab": "V, by 0.84 Å", "adatom's_Bader_charge_e": -0.41, "adatom's_Hirshfeld_moment_muB_along_the_top_layer's": -0.01, "change_in_the_work_function_eV": -0.09, "adatom's_rough_share_of_the_motion_along_the_path": 0.51, "atoms_around_the_adatom_A": "Cr 0.00 0.00 0.00; V -0.43 -1.73 -0.76; V 1.35 1.56 -1.19; V -1.34 1.58 -1.23; V 2.13 -0.92 -0.78; V 0.42 -0.14 -2.76; V -2.94 -0.68 -0.83; V -2.14 -0.10 -2.89; V 1.35 -2.56 -2.47; V -1.34 -2.57 -2.66; V -0.43 2.31 -3.34; V 2.99 -0.12 -2.89"}, "site at the step's foot": {"nearest_neighbours_A": "1 V at 2.13, 1 V at 2.31, 1 V at 2.50", "distance_beyond_the_edge's_row_A": 2.31, "height_over_the_edge's_row_A": -0.28, "most_displaced_atom_of_the_slab": "V, by 0.13 Å", "adatom's_Bader_charge_e": -0.41, "adatom's_Hirshfeld_moment_muB_along_the_top_layer's": 0.03, "change_in_the_work_function_eV": 0.02, "atoms_around_the_adatom_A": "Cr 0.00 0.00 0.00; V 0.77 0.73 -1.85; V -0.87 -1.65 -1.37; V -0.87 2.34 -0.10; V -1.82 0.71 -1.71; V 1.72 -1.65 -1.29; V 1.56 2.27 -0.14; V -0.07 -0.85 -3.61; V 3.36 0.72 -1.69; V -0.10 3.13 -2.24; V -3.45 -1.63 -1.28; V -3.45 2.24 -0.20; V -0.01 -4.03 -0.89"}, "saddle along the step's foot": {"energy_over_the_terrace_site_eV": -0.596, "nearest_neighbours_A": "1 V at 2.07, 1 V at 2.32, 1 V at 2.35", "distance_beyond_the_edge's_row_A": 2.21, "height_over_the_edge's_row_A": -0.25, "most_displaced_atom_of_the_slab": "V, by 0.18 Å", "adatom's_Bader_charge_e": -0.37, "adatom's_Hirshfeld_moment_muB_along_the_top_layer's": 0.08, "change_in_the_work_function_eV": 0.03, "adatom's_rough_share_of_the_motion_along_the_path": 0.89, "atoms_around_the_adatom_A": "Cr 0.00 0.00 0.00; V -0.32 0.67 -1.93; V 0.63 -1.78 -1.36; V 0.47 2.30 -0.08; V 2.19 0.62 -1.66; V -1.91 -1.74 -1.29; V -1.94 2.21 -0.14; V -2.86 0.60 -1.74; V 3.04 2.23 -0.13; V 3.19 -1.78 -1.26; V -1.16 -0.99 -3.60; V 1.45 -0.93 -3.57; V -1.20 3.05 -2.25; V 1.38 3.03 -2.22"}, "rearranged structure": {"energy_over_the_terrace_site_eV": -1.05, "nearest_neighbours_A": "1 V at 2.28, 1 V at 2.32, 1 V at 2.42, 1 V at 2.46, 1 V at 2.48, 1 V at 2.49", "distance_beyond_the_edge's_row_A": -0.03, "height_over_the_edge's_row_A": -0.02, "most_displaced_atom_of_the_slab": "V, by 2.27 Å, with its neighbours 1 Cr at 2.28, 1 V at 2.33, 1 V at 2.46, 1 V at 2.53 Å", "adatom's_Bader_charge_e": -0.54, "adatom's_Hirshfeld_moment_muB_along_the_top_layer's": 0.0, "change_in_the_work_function_eV": -0.05, "atoms_around_the_adatom_A": "Cr 0.00 0.00 0.00; V 0.59 -2.17 0.37; V 0.79 0.77 -2.04; V 2.42 -0.04 0.06; V -0.94 -1.64 -1.58; V -0.91 2.28 -0.29; V -2.49 -0.08 0.00; V -1.78 0.77 -2.06; V 1.67 -1.61 -1.62; V 1.64 2.38 -0.30; V -0.04 -0.81 -3.89; V 3.36 0.77 -2.01; V -0.04 3.16 -2.45; V 0.03 -4.00 -1.17; V -3.47 2.30 -0.28; V -3.51 -1.62 -1.57"}}, "clean_surface": {"work_function_eV": {"PBEsol": 4.48, "r²SCAN+rVV10": 4.45, "RPBE": 4.24}, "largest_Hirshfeld_moment_of_an_atom_muB": {"PBEsol": 0.64, "r²SCAN+rVV10": 2.31, "RPBE": 1.67}}, "free_atom": {"moment_muB": {"PBEsol": 6.0, "r²SCAN+rVV10": 6.0, "RPBE": 6.0}}, "notes_on_the_results": {"doubts": ["The search in r²SCAN+rVV10 ended with a site or path that DFT hadn't converged and that might change a barrier.", "The search met a structure in which the atom has gone beneath the surface, or displaced or reacted with its atoms, and which is 0.25 eV lower in PBEsol. So any barriers are those of a metastable adatom, and the barrier to that structure, which wasn't calculated, may be lower.", "For the saddle along the step's foot, the program warned in r²SCAN+rVV10 that a lower magnetic order may exist.", "For the clean slab, the program warned in RPBE of saddle point.", "The methods give the adatom unlike spins at its lowest site, with 0.0 μB in PBEsol, 3.6 μB in r²SCAN+rVV10 and 3.2 μB in RPBE."]}, "run_times": ["r²SCAN+rVV10 relaxation of a bulk metal in the DFT code (1 atoms): 10 s on 8 vCPUs (AMD EPYC).", "r²SCAN+rVV10 relaxation of a clean slab (80 atoms): 12,886 s on 16 vCPUs (AMD EPYC).", "PBEsol relaxation of a bulk metal in the DFT code (1 atoms): 11 s on 8 vCPUs (AMD EPYC).", "PBEsol relaxation of a clean slab, 2 runs (80 atoms): 578 to 2,533 s each on 16 vCPUs (Intel Xeon).", "search for sites and paths on the learned potential PET-OMat-S v1.0.0 (81 atoms): 304 s on 8 vCPUs (Intel Xeon).", "PBEsol single points that steer the search in the DFT code, 16 runs (81 atoms): 23 to 36 s each on one H100.", "search for sites and paths on the learned potential PET-OMat-S v1.0.0, corrected to the DFT points so far, 23 runs (81 atoms): 344 to 1,988 s each on 8 vCPUs (AMD EPYC, Intel Xeon).", "PBEsol points that settle a minimum, and its search for lower states, in the DFT code, 6 runs (81 atoms): 52 to 118 s each on one H100.", "PBEsol points that settle a saddle, and its search for lower states, in the DFT code, 14 runs (81 atoms): 46 to 242 s each on one H100.", "PBEsol single point of a clean slab, with the search for lower states, in the DFT code (80 atoms): 1,131 s on 16 vCPUs (Intel Xeon 6975P-C).", "PBEsol states of a free atom in the DFT code (1 atoms): 10 s on 8 vCPUs (AMD EPYC).", "PBEsol single points for the adatom's vibrations in the DFT code, 4 runs (81 atoms): 36 to 47 s each on one H100.", "r²SCAN+rVV10 single point of a clean slab, with the search for lower states, in the DFT code (80 atoms): 39 s on one H100.", "r²SCAN+rVV10 states of a free atom in the DFT code (1 atoms): 31 s on 8 vCPUs (AMD EPYC).", "r²SCAN+rVV10 points that settle a minimum, and its search for lower states, in the DFT code, 14 runs (81 atoms): 92 to 307 s each on one H100.", "r²SCAN+rVV10 points that settle a saddle, and its search for lower states, in the DFT code, 20 runs (81 atoms): 69 to 402 s each on one H100.", "r²SCAN+rVV10 single points that steer the search in the DFT code, 14 runs (81 atoms): 22 to 109 s each on one H100.", "search for sites and paths on the learned potential PET-OMat-S v1.0.0, corrected to the DFT points so far, 2 runs (81 atoms): 1,858 to 3,190 s each on 16 vCPUs (AMD EPYC).", "RPBE relaxation of a bulk metal in the DFT code (1 atoms): 10 s on 8 vCPUs (AMD EPYC).", "RPBE relaxation of a clean slab, 2 runs (80 atoms): 607 to 1,824 s each on 16 vCPUs (AMD EPYC 9755, Intel Xeon 6975P-C).", "RPBE single point of a clean slab, with the search for lower states, in the DFT code (80 atoms): 1,165 s on 16 vCPUs (Intel Xeon 6975P-C).", "RPBE states of a free atom in the DFT code (1 atoms): 10 s on 8 vCPUs (AMD EPYC).", "RPBE points that settle a minimum, and its search for lower states, in the DFT code, 3 runs (81 atoms): 84 to 125 s each on one H100.", "RPBE points that settle a saddle, and its search for lower states, in the DFT code, 3 runs (81 atoms): 83 to 180 s each on one H100."]}